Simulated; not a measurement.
{"property": "hyperfine couplings of a paramagnetic defect, as ESR and ENDOR would see them", "host": "Hf₀.₅Zr₀.₅O₂ in hafnia's polar orthorhombic form, with Hf and Zr in alternate (001) planes", "formula": "HfZrO4", "defect": "Cr on a site of Hf", "symbol": "Cr_Hf", "charge": 1, "spin_S": "1/2", "method": "Every coupling is calculated by DFT, and not measured, in the plane-wave PAW program VASP 6.6.1 (a patched build), with the tensors as in Szász, Hornos, Marsman and Gali (Phys. Rev. B 88, 075202). Each is under its method's name: the screened hybrid HSE06; DD-PBE0, an unscreened hybrid with a share of 1/ε∞ = 0.205 of exact exchange (with ε∞ from r²SCAN in our DFT code); the meta-GGA r²SCAN; or the GGA PBEsol. With less exact exchange a trapped carrier tends to spread further. The cell has 144 sites, on r²SCAN's lattice from our DFT code, with the Γ point alone, a cutoff of 400 eV and the PAW files Cr_pv, Hf_sv, O and Zr_sv_GW. The starting structure and the spin came from an earlier search over sites, shapes and spins, in r²SCAN and HSE06 in our DFT code. HSE06 relaxed it at that spin, aiming at forces under 0.05 eV/Å. Each method was then made self-consistent at that one structure and spin, from HSE06's orbitals. The contact term includes VASP's perturbative term for the core's polarisation at Cr and O, which VASP finds with a GGA's potential in every method. It leaves out the frozen core's polarisation at Hf and Zr. No quadrupole coupling is given for Hf, as the field gradient there depends too much on the PAW file or on spin–orbit coupling. The calculation is scalar-relativistic, with no spin–orbit coupling, and so has no g shift and no orbital term. It has no vibrations either. Nuclear spins, moments and abundances are from EasySpin's table, after Stone (IAEA INDC(NDS)-0658 and 0650).", "lab_check": "For transition-metal guests' own nuclei, the method missed its check against 28 measured couplings: HSE06's median error in a coupling's size was 39%, with 8 within 30%. DD-PBE0's was 39%, r²SCAN's 51% and PBEsol's 48%. Even the 16 d³ and d⁵ ions of V to Fe, which have little orbital moment, were all too small in size in HSE06, by 30 to 57%. The 5 d⁷ and d⁸ ions of Co, Ni and Cu, whose orbital term is left out, were all too large, by 15 to 216%. For nuclei other than transition-metal guests' own, the method passed its check against 73 measured couplings of 45 centres: HSE06's median error in a coupling's size was 7%, with 65 within 30%. DD-PBE0's was 7%, r²SCAN's 10% and PBEsol's 19%. HSE06's median error in 16 measured quadrupole couplings' sizes was 8%, and 58 of 71 centres had the point group of their source's model. Signs weren't checked, and many of the measured values were read from abstracts or from others' tables. Another 8 measured centres have no finished calculation.", "known_error": "In tests in HSE06 on a few centres, the largest coupling of the atom with the most spin changed by up to 7% in a cell twice as large (5 centres, in SiC, AlN, Si₃N₄ and HfO₂), by up to 3% with a higher cutoff and finer grids (9 centres), and by under 1% when relaxed further (10). In the first two of those tests, weaker couplings changed by up to 11% and 6%. All of those were at the Γ point. For five more centres in smaller cells of InGaZnO₄, In₂O₃ and ZnO, three of them at a mean-value point, the higher cutoff and finer grids changed none by over 4%. In narrower gaps the spin reaches further, and the errors are larger: for Se⁺ in Si, in PBEsol, 512 sites on a mesh changed the nearest Si's coupling by about 20%, and a weaker one by over a factor of two. Each PAW file was tested on a few small radicals or free ions, against all-electron X2C in PySCF in the same functional, with the coupling's operator by our own code. Each isotope below has VASP's error in a for the worst test with s-like spin, and for the worst with pure p or d spin, whose a comes from polarisation alone, where there was such a test. Those errors are percentages of the all-electron HSE06 value, and a positive one lies on the side away from zero. With p or d spin, much of r²SCAN's and PBEsol's difference from HSE06 in a is this error in the core's treatment, so b and the atoms' spins compare the functionals more fairly. The field gradients weren't tested in that way. Quadrupole couplings of B, Zn, Ga, Ge and In may be somewhat off. Searching 47 defects again, with three times the random moves, found a state that was over 0.1 eV lower at 5 of their 154 stable charges (3%), all in oxides.", "definitions": "Couplings are for H = S·A·I, with the state's whole spin S, and include the sign of the isotope's magnetic moment. The isotropic part a is the contact term. The axial part b is half of the dipolar principal value of largest size, so an axial tensor has a + 2b along its axis and a − b across it. At g = 2, 28.0 MHz splits a line by 1 mT. Vzz is the electric field gradient's principal value of largest size, and η is |Vxx − Vyy|/|Vzz|. In the methods other than HSE06, b and Vzz are from the principal values whose axes lie nearest to HSE06's. An atom's spin is the net spin, in electrons, of all the space that is nearer to it than to any other atom, so a vacancy's is shared among its neighbours. The parts by angular momentum are those within its PAW sphere, which misses much of a diffuse orbital and can take in some of a neighbour's. Places are in Å from the defect's middle. They and the axes are in the Cartesian frame of the primitive cell below. A small v is a vacancy.", "notes": ["In HSE06 the opposed spins add to -0.21, with up to -0.21 on one atom. If that is a further unpaired electron, and not just polarisation, one determinant isn't a pure spin state, and these couplings lack the projection on to one, which can change them by a third or more.", "For Cr in r²SCAN we replaced the core term by that atom's d spin times the ratio of the two in the other methods. ", "Spin lies in the d shell of Cr. Except in high-spin d⁵ and octahedral d³, the missing orbital term can change its couplings by up to a factor of three, or even their sign.", "A small a of Zr is rough, and wasn't used in finding the point group. The couplings were calculated with VASP's fine grid doubled. "], "structure_in_HSE06": {"in_words": "One Cr lies 0.33 Å from a 7-fold site of Hf, with 6 O at 1.61 to 2.13 Å.", "atoms_as_element_x_y_z_spin": ["Cr 0.00 0.00 0.00 1.22", "O -1.04 -1.03 -0.66 -0.21", "O 1.49 -0.82 -0.68 0.00", "O 0.27 -0.86 1.63 0.02", "O 0.62 1.32 -1.27 -0.01", "O 1.03 1.42 1.15 -0.01", "O -1.53 1.09 1.00 0.00", "O -2.09 1.33 -1.56 0.00"]}, "spin_on_all_atoms_by_element": {"HSE06": {"Cr": 1.22, "Hf": 0.01, "O": -0.23, "Zr": 0.01}, "DD-PBE0": {"Cr": 1.17, "Hf": 0.01, "O": -0.19, "Zr": 0.01}, "r²SCAN": {"Cr": 1.13, "Hf": 0.01, "O": -0.15, "Zr": 0.01}, "PBEsol": {"Cr": 1.02, "Hf": 0.01, "O": -0.04, "Zr": 0.02}}, "isotopes": {"⁵³Cr": {"I": "3/2", "γ/2π_MHz/T": -2.411, "Q_barn": -0.15, "natural_abundance_percent": 9.501, "tests_on_radicals": {"with pure d spin": {"all_electron_a_in_HSE06_MHz": 62.9, "VASP's_error_percent": {"HSE06": 1, "r²SCAN": 27, "PBEsol": 7}}}}, "¹⁷O": {"I": "5/2", "γ/2π_MHz/T": -5.774, "Q_barn": -0.0256, "natural_abundance_percent": 0.038, "tests_on_radicals": {"with s-like spin": {"all_electron_a_in_HSE06_MHz": -275, "VASP's_error_percent": {"HSE06": 3, "r²SCAN": 15, "PBEsol": 6}}, "with pure p spin": {"all_electron_a_in_HSE06_MHz": -58.8, "VASP's_error_percent": {"HSE06": 5, "r²SCAN": 69, "PBEsol": 19}}, "VASP's_error_in_b_in_HSE06_percent": 2}}, "⁹¹Zr": {"I": "5/2", "γ/2π_MHz/T": -3.975, "Q_barn": -0.176, "natural_abundance_percent": 11.22, "tests_on_radicals": {"with pure d spin": {"all_electron_a_in_HSE06_MHz": 241, "VASP's_error_percent": {"HSE06": 16, "r²SCAN": 58}}, "with s-like spin": {"all_electron_a_in_HSE06_MHz": -255, "VASP's_error_percent": {"HSE06": -12, "r²SCAN": -9, "PBEsol": -10}}, "VASP's_error_in_b_in_HSE06_percent": 0}}, "¹⁷⁷Hf": {"I": "7/2", "γ/2π_MHz/T": 1.728, "Q_barn": 3.37, "natural_abundance_percent": 18.6, "tests_on_radicals": {"with pure d spin": "none", "with s-like spin": {"all_electron_a_in_HSE06_MHz": 511, "VASP's_error_percent": {"HSE06": 10, "r²SCAN": 10, "PBEsol": 12}}, "VASP's_error_in_b_in_HSE06_percent": -7}}}, "about_the_shells": "No symmetry was imposed on the runs. The approximate point group has those of the crystal's operations that keep the nearby atoms within 0.07 Å (0.2 Å in a flexible network, if its bonds match), and the main spins and their couplings within 15%, in HSE06 or on a mesh if one was run. Spins and tensors are averaged over it, since the supercell and its k-point often have less symmetry than the defect. Where they split like nuclei by more than that, the group found is too low. A shell is the nuclei of one element that lie about as far from the defect's middle and whose principal values match within about 5% of the largest, by symmetry or by chance. Its values are their mean, and its place, neighbours and axis are those of one of them. Only the defect's own atoms, those with the most spin and the most strongly coupled are given, and none that lies nearly as close to the defect's image in the next cell. The values are for one frozen structure, whose spin can be gathered on fewer atoms than ESR finds. A real centre that hops or tunnels between like distortions shows their average, and one on another of the host's sites may differ.", "approximate_point_group": "C1", "shells": [{"nucleus": "⁵³Cr", "count": 1, "role": "the defect's own and the one with the most spin in HSE06", "place_Å": "0.00 0.00 0.00", "neighbours": "6 O at 1.61 to 2.13 Å", "spin_on_each_atom": {"HSE06": 1.215, "DD-PBE0": 1.17, "r²SCAN": 1.132, "PBEsol": 1.018}, "spin_in_its_sphere_in_HSE06": {"s": 0.01, "p": 0.014, "d": 1.203}, "isotropic_a_MHz": {"HSE06": 27.6, "DD-PBE0": 27.4, "r²SCAN": 20.5, "PBEsol": 25.9}, "core's_part_of_a_in_HSE06_MHz": 68.8, "axial_b_MHz": {"HSE06": 27.2, "DD-PBE0": 27.1, "r²SCAN": 25.1, "PBEsol": 25.7}, "principal_values_in_HSE06_MHz": [81.9, 4.83, -3.89], "axis_of_b_in_HSE06": "0.70 0.59 0.40", "quadrupole_coupling_eQVzz/h_MHz": {"HSE06": -18.7, "DD-PBE0": -18.0, "r²SCAN": -16.1, "PBEsol": -14.5}, "η_in_HSE06": 0.7}, {"nucleus": "¹⁷O", "count": 1, "place_Å": "-1.04 -1.03 -0.66", "from_the_nearest_atom_with_the_most_spin_Å": 1.61, "neighbours": "1 Cr at 1.61 Å, 1 Hf at 2.61 Å and 1 Zr at 2.70 Å", "spin_on_each_atom": {"HSE06": -0.214, "DD-PBE0": -0.186, "r²SCAN": -0.163, "PBEsol": -0.101}, "spin_in_its_sphere_in_HSE06": {"s": -0.004, "p": -0.192}, "isotropic_a_MHz": {"HSE06": 16.8, "DD-PBE0": 13.0, "r²SCAN": 18.3, "PBEsol": 5.21}, "core's_part_of_a_in_HSE06_MHz": -32.2, "axial_b_MHz": {"HSE06": -12.4, "DD-PBE0": -10.6, "r²SCAN": -8.38, "PBEsol": -5.64}, "principal_values_in_HSE06_MHz": [37.9, 20.5, -8.03], "axis_of_b_in_HSE06": "0.68 0.67 0.28", "quadrupole_coupling_eQVzz/h_MHz": {"HSE06": 1.18, "DD-PBE0": 1.16, "r²SCAN": 1.07, "PBEsol": 1.15}, "η_in_HSE06": 0.27}, {"nucleus": "¹⁷O", "count": 1, "place_Å": "0.27 -0.86 1.63", "from_the_nearest_atom_with_the_most_spin_Å": 1.86, "neighbours": "1 Cr at 1.86 Å and 2 Zr at 2.10 to 2.21 Å", "spin_on_each_atom": {"HSE06": 0.023, "DD-PBE0": 0.028, "r²SCAN": 0.036, "PBEsol": 0.048}, "spin_in_its_sphere_in_HSE06": {"p": 0.011}, "isotropic_a_MHz": {"HSE06": 0.61, "DD-PBE0": 0.33, "r²SCAN": -3.03, "PBEsol": 0.92}, "core's_part_of_a_in_HSE06_MHz": 2.29, "axial_b_MHz": {"HSE06": -9.39, "DD-PBE0": -9.44, "r²SCAN": -9.06, "PBEsol": -9.94}, "principal_values_in_HSE06_MHz": [-18.2, 15.6, 4.44], "axis_of_b_in_HSE06": "0.68 -0.58 -0.46", "quadrupole_coupling_eQVzz/h_MHz": {"HSE06": -5.0, "DD-PBE0": -4.88, "r²SCAN": -4.58, "PBEsol": -4.13}, "η_in_HSE06": 0.57}, {"nucleus": "⁹¹Zr", "count": 1, "place_Å": "2.02 0.12 -2.64", "from_the_nearest_atom_with_the_most_spin_Å": 3.33, "neighbours": "7 O at 2.03 to 2.30 Å", "spin_on_each_atom": {"HSE06": 0.004, "DD-PBE0": 0.005, "r²SCAN": 0.006, "PBEsol": 0.007}, "spin_in_its_sphere_in_HSE06": {"s": 0.002, "p": 0.001, "d": 0.003}, "isotropic_a_MHz": {"HSE06": -12.8, "DD-PBE0": -13.2, "r²SCAN": -12.8, "PBEsol": -16.2}, "axial_b_MHz": {"HSE06": -1.32, "DD-PBE0": -1.36, "r²SCAN": -1.32, "PBEsol": -1.62}, "principal_values_in_HSE06_MHz": [-15.5, -11.8, -11.2], "axis_of_b_in_HSE06": "-0.51 -0.02 0.86", "quadrupole_coupling_eQVzz/h_MHz": {"HSE06": -31.6, "DD-PBE0": -31.6, "r²SCAN": -30.7, "PBEsol": -31.3}, "η_in_HSE06": 0.73}, {"nucleus": "¹⁷O", "count": 1, "place_Å": "0.62 1.32 -1.27", "from_the_nearest_atom_with_the_most_spin_Å": 1.94, "neighbours": "1 Cr at 1.94 Å, 2 Zr at 2.17 to 2.30 Å and 1 Hf at 2.41 Å", "spin_on_each_atom": {"HSE06": -0.008, "DD-PBE0": -0.004, "r²SCAN": 0.001, "PBEsol": 0.011}, "spin_in_its_sphere_in_HSE06": {"s": -0.001, "p": -0.014}, "isotropic_a_MHz": {"HSE06": 3.1, "DD-PBE0": 2.53, "r²SCAN": 0.54, "PBEsol": 1.92}, "core's_part_of_a_in_HSE06_MHz": -2.02, "axial_b_MHz": {"HSE06": -6.08, "DD-PBE0": -5.96, "r²SCAN": -5.89, "PBEsol": -5.78}, "principal_values_in_HSE06_MHz": [15.0, -9.05, 3.35], "quadrupole_coupling_eQVzz/h_MHz": {"HSE06": -3.69, "DD-PBE0": -3.61, "r²SCAN": -3.42, "PBEsol": -3.04}, "η_in_HSE06": 0.52}, {"nucleus": "¹⁷O", "count": 1, "place_Å": "1.49 -0.82 -0.68", "from_the_nearest_atom_with_the_most_spin_Å": 1.83, "neighbours": "1 Cr at 1.83 Å, 1 Hf at 2.09 Å and 1 Zr at 2.24 Å", "spin_on_each_atom": {"HSE06": -0.002, "DD-PBE0": 0.001, "r²SCAN": 0.003, "PBEsol": 0.008}, "spin_in_its_sphere_in_HSE06": {"s": -0.001, "p": -0.01}, "isotropic_a_MHz": {"HSE06": 4.37, "DD-PBE0": 3.9, "r²SCAN": 2.12, "PBEsol": 3.34}, "core's_part_of_a_in_HSE06_MHz": -1.23, "axial_b_MHz": {"HSE06": -5.56, "DD-PBE0": -5.48, "r²SCAN": -5.28, "PBEsol": -5.37}, "principal_values_in_HSE06_MHz": [12.5, 7.35, -6.76], "axis_of_b_in_HSE06": "0.05 -0.58 0.81", "quadrupole_coupling_eQVzz/h_MHz": {"HSE06": -4.03, "DD-PBE0": -3.9, "r²SCAN": -3.6, "PBEsol": -3.23}, "η_in_HSE06": 0.27}, {"nucleus": "¹⁷O", "count": 1, "place_Å": "-1.53 1.09 1.00", "from_the_nearest_atom_with_the_most_spin_Å": 2.13, "neighbours": "2 Zr at 2.12 to 2.39 Å, 1 Cr at 2.13 Å and 1 Hf at 2.26 Å", "spin_on_each_atom": {"HSE06": -0.002, "DD-PBE0": 0.0, "r²SCAN": 0.004, "PBEsol": 0.006}, "spin_in_its_sphere_in_HSE06": {"p": -0.007}, "isotropic_a_MHz": {"HSE06": 2.39, "DD-PBE0": 2.08, "r²SCAN": -0.22, "PBEsol": 1.72}, "core's_part_of_a_in_HSE06_MHz": -1.07, "axial_b_MHz": {"HSE06": 2.74, "DD-PBE0": 2.53, "r²SCAN": 1.86, "PBEsol": 2.03}, "principal_values_in_HSE06_MHz": [7.87, -2.69, 1.99], "quadrupole_coupling_eQVzz/h_MHz": {"HSE06": -2.46, "DD-PBE0": -2.41, "r²SCAN": -2.28, "PBEsol": -2.15}, "η_in_HSE06": 0.47}, {"nucleus": "¹⁷⁷Hf", "count": 1, "place_Å": "2.40 -2.61 -0.10", "from_the_nearest_atom_with_the_most_spin_Å": 3.55, "neighbours": "7 O at 2.09 to 2.26 Å", "spin_on_each_atom": {"HSE06": 0.003, "DD-PBE0": 0.003, "r²SCAN": 0.004, "PBEsol": 0.004}, "spin_in_its_sphere_in_HSE06": {"d": 0.003}, "isotropic_a_MHz": {"HSE06": 3.54, "DD-PBE0": 3.63, "r²SCAN": 3.91, "PBEsol": 3.6}, "axial_b_MHz": {"HSE06": 0.49, "DD-PBE0": 0.52, "r²SCAN": 0.52, "PBEsol": 0.62}, "principal_values_in_HSE06_MHz": [4.52, 3.15, 2.95], "axis_of_b_in_HSE06": "-0.57 0.81 0.09"}], "agreement_between_methods": {"about": "Each is against HSE06. The overlap is 1 − Σ|s − s′|/Σ(|s| + |s′|) over all atoms, and is 1 where their spins are the same. The counts and the mean are over the shells above that have a principal value of 5 MHz or more in HSE06, and the mean is of the changes' sizes, in the principal value whose axis lies nearest to that of HSE06's largest. DD-PBE0 has nearly HSE06's share of exact exchange in this host, so their agreement is little test.", "DD-PBE0": {"overlap_of_the_atoms'_spins": 0.97, "shells_with_the_same_sign_of_a": "7 of 7", "same_strongest_shell": true, "mean_change_in_the_largest_principal_value_percent": 8}, "r²SCAN": {"overlap_of_the_atoms'_spins": 0.94, "shells_with_the_same_sign_of_a": "5 of 7", "same_strongest_shell": true, "mean_change_in_the_largest_principal_value_percent": 27}, "PBEsol": {"overlap_of_the_atoms'_spins": 0.86, "shells_with_the_same_sign_of_a": "7 of 7", "same_strongest_shell": true, "mean_change_in_the_largest_principal_value_percent": 28}}, "host_crystal": {"space_group": "Pc", "primitive_cell_Å": ["0.0000 5.0511 0.0000", "-0.0077 0.0000 5.0781", "5.2654 0.0000 -0.0080"], "supercell_matrix": [[-2, 1, -1], [1, -2, -1], [-1, -2, 1]], "nearest_image_Å": 12.5}, "run_times": ["a rough start in PBEsol or PBEsol+U, an HSE06 relaxation, and the couplings in HSE06 and then in the three other methods, in VASP (144 atoms): 40,663 s on 16 vCPUs (AMD EPYC)."]}